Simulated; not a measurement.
{"material": "amorphous SiO₂/largely crystalline HfO₂ with an oxide layer of 50% Ca and 50% Mg", "family": "dipole layers between amorphous silica and largely crystalline hafnia", "design": {"dopant": "Mg", "codopant": "Ca", "share": 50}, "added_cations_1e14_per_cm2": {"Ca": 3.63, "Mg": 3.63}, "method": "Learned potentials made this structure. NEP89 quenched the two films, and PET-MAD relaxed them, and then, with every mass set to 25 u, melted the middle of the stack at 5000 K, held it at 3200 K for 4.5 ps, cooled it to 1400 K in 9 ps and then to 100 K, and relaxed it. r²SCAN at 500 eV (PAW, Γ point, dipole correction) then relaxed it for up to 12 steps, towards 0.12 eV/Å. Atoms tagged 0 stayed where the potentials put them, and those tagged 2 moved as one body. The undoped stacks' and crystalline oxides' values were calculated beforehand in the DFT code, with the same PAW files. A threshold shift is the vacuum step of a blank, which is the same stack with a layer of HfO₂, less this stack's.", "check_against_measurements": "This method missed its check: for six elements, differences between mean shifts were 0.32 V off, where 0.25 was allowed and predicting no change gives 0.44. That supports a large change's direction, and not its size. The other quantities are unchecked. No measured shift was compared for Ca.", "limits": "There is no silicon channel, gate metal or fixed charge, and the layer was put at the interface by hand. The potentials have no explicit long-range electrostatics. PET-MAD's energies favour large dipoles more than r²SCAN's do, so it probably exaggerates differences between layers. The slab's free faces can set its gap. The melt's height is fixed by an assumed volume for each oxide, which the added thickness mostly repeats.", "note": "This is one small glass. Its step scatters from glass to glass by 0.6 to 1.2 V, depending on the layer, so only the mean of many is a prediction. A state's shares are as the DFT code divides it among the atoms, and another division would give other shares.", "zero_of_the_shifts": "The blank only adds HfO₂ to HfO₂, which should shift nothing, yet its vacuum step lies 0.26 ± 0.05 V from that of the stack with no layer, for an unknown cause. So the zero of these shifts is unsure by about that much, and those from the blank were mostly more negative than the measured ones.", "threshold_shift_of_all_cells_V": {"mean": -0.598, "standard_error": 0.076, "cells": 128, "mean_from_the_stack_with_no_layer": -0.333}, "r2SCAN": {"vacuum_step_hafnia_less_silica_eV": 0.749, "slab_gap_eV": 3.325, "highest_filled_state_shares": {"Si": 0.0, "O": 0.95, "Hf": 0.04, "Ca": 0.0, "Mg": 0.0}, "lowest_empty_state_shares": {"Si": 0.29, "O": 0.66, "Hf": 0.0, "Ca": 0.0, "Mg": 0.04}, "threshold_shift_V": -2.771, "largest_force_left_eV_per_angstrom": 0.118, "dopants": {"Ca": {"effective_coordination_number": 5.16, "oxygen_bond_angstrom": 2.295, "share_of_its_oxygens_on_Si": 0.5, "share_of_its_oxygens_on_Hf": 0.7}, "Mg": {"effective_coordination_number": 4.01, "oxygen_bond_angstrom": 2.016, "share_of_its_oxygens_on_Si": 0.69, "share_of_its_oxygens_on_Hf": 0.5}}, "Si_O_Si_bridges": 40, "oxygens_on_one_Si": 16, "O_O_bonds": 0}, "structure_from_the_learned_potentials": {"cell_angstrom": [10.5, 10.5, 28.0], "elements": "Si O Si O Si O Si Si O O O Si O Si O O O Si O O O O Si O Si O O O O Si O O O O O O Si Si Si Si Si O O O O O Si O O O O O O O O O Si O O O Si Si O O O Si O Si O O Si Si O O Hf Hf O O Hf O Hf O O O O Hf Hf O Hf O Hf O O Hf O O O O O Hf O Hf O O O O Hf O O O O Hf O O Hf O O Hf Hf O O Hf O Hf Hf O Hf O O O Hf O O O Hf O O O O O O Hf Hf O O O O O Ca O Mg Ca Ca Ca Mg O O Mg O Mg", "tags": "0101000011111101111111011001100100101110100001111000001000010100110100101212211221211221122211122111212111112212111122111222121212212212221212221111111111111111", "positions_angstrom": [[3.743, 9.258, 7.136], [4.351, 3.389, 10.889], [0.996, 9.025, 6.294], [2.624, 1.712, 9.735], [5.669, 6.847, 7.302], [3.729, 0.395, 7.349], [1.188, 6.043, 5.975], [9.689, 3.949, 5.743], [0.824, 1.169, 11.523], [2.684, 8.986, 13.864], [6.123, 9.203, 15.946], [8.783, 1.226, 9.276], [3.358, 0.271, 11.869], [1.858, 5.439, 10.011], [6.398, 7.084, 8.727], [6.943, 6.18, 13.462], [2.806, 3.336, 13.105], [6.092, 4.869, 13.843], [0.378, 4.765, 9.812], [9.268, 10.496, 10.228], [4.817, 5.032, 12.814], [2.53, 5.341, 11.476], [3.985, 4.706, 6.096], [8.053, 8.567, 13.438], [9.734, 5.026, 14.228], [5.349, 4.508, 5.17], [6.988, 3.467, 7.004], [8.39, 2.451, 10.255], [9.484, 6.372, 13.239], [10.188, 5.199, 8.409], [9.614, 4.097, 7.37], [9.066, 1.01, 12.732], [8.946, 6.193, 8.693], [3.477, 3.138, 6.334], [1.64, 7.055, 9.795], [4.702, 2.614, 8.416], [3.614, 4.264, 12.128], [8.053, 7.114, 12.76], [3.536, 3.035, 9.55], [4.295, 1.884, 7.032], [6.037, 10.492, 14.984], [2.595, 9.152, 5.986], [4.532, 5.652, 7.346], [8.241, 4.316, 5.038], [0.747, 9.041, 7.905], [2.778, 4.395, 9.097], [3.528, 10.307, 13.456], [7.927, 7.101, 11.093], [2.788, 0.938, 14.384], [8.18, 1.117, 6.0], [0.695, 7.567, 5.627], [9.844, 1.242, 8.009], [0.072, 10.287, 5.806], [0.232, 5.026, 5.157], [1.629, 9.682, 10.236], [2.716, 5.594, 5.571], [6.854, 4.629, 5.852], [5.634, 1.477, 6.219], [7.288, 1.22, 8.41], [5.143, 10.188, 13.646], [9.772, 1.103, 6.358], [9.989, 0.169, 11.703], [5.046, 8.304, 6.799], [3.22, 8.6, 8.529], [6.975, 4.893, 10.027], [7.563, 6.316, 9.675], [6.85, 6.189, 6.362], [1.733, 8.534, 9.121], [0.929, 5.877, 7.586], [10.278, 2.436, 5.559], [2.187, 0.58, 10.837], [7.044, 1.832, 6.914], [6.428, 3.12, 17.133], [2.978, 3.07, 20.949], [5.175, 1.49, 17.639], [1.729, 6.562, 22.536], [5.832, 4.817, 22.96], [9.43, 8.334, 19.264], [2.721, 10.077, 18.804], [0.583, 4.813, 22.962], [1.73, 3.064, 22.536], [4.028, 1.39, 19.324], [8.228, 3.064, 20.95], [6.876, 8.41, 18.864], [9.808, 3.784, 13.191], [9.641, 8.312, 21.432], [6.98, 3.065, 22.536], [9.588, 6.627, 17.256], [2.526, 3.192, 18.741], [0.585, 8.313, 22.956], [4.392, 8.316, 21.431], [5.507, 10.066, 21.146], [4.048, 4.801, 19.268], [5.463, 4.919, 17.478], [1.573, 1.361, 18.935], [0.585, 1.315, 22.959], [8.226, 6.568, 20.949], [6.746, 0.9, 18.634], [9.196, 2.779, 16.999], [5.389, 8.23, 17.526], [3.026, 4.818, 22.908], [8.043, 6.496, 18.736], [0.255, 6.561, 21.146], [4.193, 10.086, 17.47], [4.107, 8.307, 19.319], [9.449, 1.154, 19.246], [8.125, 10.036, 18.901], [6.734, 4.994, 19.038], [0.257, 3.065, 21.146], [2.976, 10.064, 20.948], [0.615, 5.299, 15.065], [9.642, 4.813, 21.433], [1.547, 5.065, 18.398], [5.255, 1.263, 15.633], [9.189, 9.994, 14.375], [9.183, 9.995, 17.164], [8.277, 1.318, 22.907], [1.728, 10.063, 22.533], [10.483, 8.411, 17.386], [1.62, 8.129, 18.586], [0.024, 0.861, 15.218], [9.642, 1.315, 21.432], [5.834, 1.315, 22.961], [6.978, 6.566, 22.535], [0.064, 1.3, 17.434], [3.027, 8.315, 22.906], [2.848, 6.54, 18.872], [3.026, 1.316, 22.901], [9.384, 4.829, 19.041], [8.274, 4.816, 22.904], [4.392, 4.816, 21.432], [6.646, 6.591, 17.16], [8.277, 8.315, 22.908], [8.226, 10.066, 20.95], [10.276, 4.598, 17.096], [5.506, 3.065, 21.147], [2.977, 6.565, 20.949], [5.835, 8.318, 22.959], [1.183, 3.008, 17.069], [0.253, 10.064, 21.146], [3.895, 3.148, 17.288], [4.394, 1.315, 21.43], [6.98, 10.065, 22.537], [5.506, 6.567, 21.145], [1.379, 10.117, 17.181], [8.728, 4.682, 15.454], [0.085, 8.631, 15.298], [10.425, 9.429, 12.624], [3.879, 2.93, 15.029], [7.547, 0.61, 14.849], [8.351, 2.845, 12.323], [1.042, 7.471, 13.61], [0.899, 2.292, 13.667], [7.883, 3.008, 18.832], [7.681, 2.924, 15.559], [6.913, 3.468, 13.593], [5.406, 4.764, 15.307], [1.613, 10.072, 15.253], [4.076, 6.619, 17.288], [6.698, 3.188, 9.444]]}, "structure_after_r2SCAN": {"cell_angstrom": [10.5, 10.5, 28.0], "elements": "Si O Si O Si O Si Si O O O Si O Si O O O Si O O O O Si O Si O O O O Si O O O O O O Si Si Si Si Si O O O O O Si O O O O O O O O O Si O O O Si Si O O O Si O Si O O Si Si O O Hf Hf O O Hf O Hf O O O O Hf Hf O Hf O Hf O O Hf O O O O O Hf O Hf O O O O Hf O O O O Hf O O Hf O O Hf Hf O O Hf O Hf Hf O Hf O O O Hf O O O Hf O O O O O O Hf Hf O O O O O Ca O Mg Ca Ca Ca Mg O O Mg O Mg", "tags": "0101000011111101111111011001100100101110100001111000001000010100110100101212211221211221122211122111212111112212111122111222121212212212221212221111111111111111", "positions_angstrom": [[3.743, 9.258, 7.136], [4.34, 3.431, 10.804], [0.996, 9.025, 6.294], [2.542, 1.794, 9.62], [5.669, 6.847, 7.302], [3.729, 0.395, 7.349], [1.188, 6.043, 5.975], [9.689, 3.949, 5.743], [0.814, 1.229, 11.468], [2.776, 8.994, 13.619], [6.127, 9.171, 15.654], [8.775, 1.236, 9.265], [3.416, 0.356, 11.658], [1.852, 5.485, 9.948], [6.398, 7.084, 8.727], [6.982, 6.232, 13.361], [2.811, 3.45, 12.984], [6.12, 4.914, 13.663], [0.386, 4.775, 9.805], [9.254, 10.506, 10.201], [4.873, 5.151, 12.615], [2.573, 5.443, 11.38], [3.985, 4.706, 6.096], [8.056, 8.633, 13.335], [9.752, 5.057, 14.008], [5.349, 4.508, 5.17], [6.988, 3.467, 7.004], [8.388, 2.484, 10.202], [9.513, 6.434, 13.076], [10.188, 5.199, 8.409], [9.614, 4.097, 7.37], [9.062, 1.033, 12.673], [8.946, 6.193, 8.693], [3.477, 3.138, 6.334], [1.58, 7.094, 9.768], [4.702, 2.614, 8.416], [3.645, 4.364, 12.024], [8.076, 7.183, 12.671], [3.501, 3.082, 9.488], [4.295, 1.884, 7.032], [6.064, 10.491, 14.74], [2.595, 9.152, 5.986], [4.532, 5.652, 7.346], [8.241, 4.316, 5.038], [0.747, 9.041, 7.905], [2.761, 4.444, 9.017], [3.591, 10.333, 13.228], [7.926, 7.172, 11.016], [2.826, 0.953, 14.141], [8.18, 1.117, 6.0], [0.695, 7.567, 5.627], [9.844, 1.242, 8.009], [0.072, 10.287, 5.806], [0.232, 5.026, 5.157], [1.603, 9.748, 10.178], [2.716, 5.594, 5.571], [6.854, 4.629, 5.852], [5.634, 1.477, 6.219], [7.288, 1.22, 8.41], [5.217, 10.224, 13.358], [9.772, 1.103, 6.358], [9.994, 0.196, 11.671], [5.046, 8.304, 6.799], [3.22, 8.6, 8.529], [6.99, 4.896, 9.999], [7.566, 6.324, 9.662], [6.85, 6.189, 6.362], [1.728, 8.568, 9.121], [0.929, 5.877, 7.586], [10.278, 2.436, 5.559], [2.154, 0.658, 10.742], [7.044, 1.832, 6.914], [6.402, 3.092, 16.87], [2.944, 3.039, 20.653], [5.159, 1.451, 17.382], [1.696, 6.531, 22.24], [5.799, 4.786, 22.663], [9.406, 8.323, 18.962], [2.716, 10.047, 18.532], [0.549, 4.782, 22.666], [1.696, 3.034, 22.239], [4.004, 1.348, 19.036], [8.194, 3.033, 20.654], [6.855, 8.391, 18.556], [9.847, 3.843, 12.943], [9.607, 8.282, 21.135], [6.946, 3.034, 22.24], [9.579, 6.605, 16.975], [2.515, 3.17, 18.469], [0.551, 8.282, 22.66], [4.358, 8.286, 21.135], [5.473, 10.035, 20.85], [4.029, 4.779, 18.974], [5.444, 4.892, 17.245], [1.563, 1.352, 18.664], [0.551, 1.284, 22.662], [8.193, 6.537, 20.653], [6.74, 0.866, 18.341], [9.204, 2.761, 16.725], [5.364, 8.194, 17.229], [2.992, 4.787, 22.612], [8.015, 6.482, 18.445], [0.222, 6.53, 20.85], [4.172, 10.052, 17.177], [4.094, 8.272, 19.012], [9.433, 1.1, 18.936], [8.111, 10.005, 18.597], [6.726, 4.968, 18.767], [0.224, 3.034, 20.849], [2.942, 10.033, 20.652], [0.646, 5.292, 14.828], [9.608, 4.782, 21.136], [1.53, 5.039, 18.117], [5.228, 1.219, 15.386], [9.208, 9.999, 14.351], [9.146, 9.942, 16.792], [8.243, 1.287, 22.611], [1.694, 10.032, 22.237], [10.488, 8.368, 17.141], [1.602, 8.091, 18.334], [0.104, 0.858, 15.011], [9.608, 1.284, 21.136], [5.8, 1.284, 22.665], [6.944, 6.535, 22.238], [0.079, 1.29, 17.176], [2.993, 8.284, 22.61], [2.836, 6.514, 18.583], [2.992, 1.286, 22.605], [9.37, 4.802, 18.752], [8.24, 4.785, 22.608], [4.358, 4.785, 21.136], [6.629, 6.558, 16.88], [8.243, 8.284, 22.612], [8.192, 10.036, 20.654], [10.279, 4.583, 16.861], [5.472, 3.034, 20.851], [2.943, 6.534, 20.653], [5.801, 8.287, 22.662], [1.192, 2.986, 16.775], [0.22, 10.033, 20.85], [3.885, 3.109, 17.028], [4.36, 1.284, 21.134], [6.946, 10.034, 22.241], [5.472, 6.536, 20.848], [1.364, 10.086, 16.951], [8.727, 4.678, 15.199], [0.177, 8.592, 15.083], [10.46, 9.443, 12.538], [3.949, 2.918, 14.809], [7.553, 0.665, 14.704], [8.375, 2.848, 12.213], [1.114, 7.469, 13.409], [0.927, 2.404, 13.612], [7.877, 2.973, 18.548], [7.68, 2.901, 15.339], [6.904, 3.502, 13.375], [5.39, 4.765, 15.088], [1.68, 10.061, 15.023], [4.047, 6.596, 16.981], [6.622, 3.172, 9.517]]}, "run_times": ["melt and quench of 2 cells with the learned potential PET-MAD, 64 runs (160 atoms): 2,110 to 10,808 s each on 4 vCPUs (AMD EPYC, Intel Xeon).", "r²SCAN relaxation, 128 runs (160 atoms): 82 to 822 s each on 16 vCPUs (AMD EPYC, Intel Xeon).", "HSE06 single point, 4 runs (160 atoms): 378 to 899 s each on 16 vCPUs (AMD EPYC, Intel Xeon)."]}